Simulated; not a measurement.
{"formula": "Ag2Ga2SeS3", "space_group": "C2", "property": "point defect", "of": {"defect": "Ag on Ga's site"}, "method": {"name": "HSE06 supercell at one k-point, with the atoms held where r²SCAN left them after a search in PBEsol, and corrected for its size", "program": "VASP 6.6.1, with our DFT code for the band gap and the permittivities, and pydefect 0.10.1 for the correction", "known_error": "This sort of defect wasn't checked systematically, but donors' levels deeper than 0.1 eV were 0.3 eV from measured ones on average, and anion vacancies' 0.5 eV."}, "notes": ["Charges from +2 to −4 were calculated, in a supercell of 48 atoms whose images lie 10.6 Å apart. There, at one mean-value k-point, away from Γ, VASP relaxed 23 defect structures with PBEsol, and then, with r²SCAN, the best at each charge that the defect held. A relaxation stops, often at its first step in the second functional, once it is predicted to gain under 4 meV more in the first or 8 meV in the second, and that gain is counted. One that runs out of steps may have up to 50 meV left. The size correction (after Kumagai and Oba) uses a static permittivity of 9.4 to 9.6 by axis.", "VASP then ran HSE06 on six of the defect's structures and on the perfect cell, with the atoms held. Those are the states that were stable in r²SCAN or might become so, and the hybrid hasn't tested any other charge. The valence-band top is the perfect cell's highest level, moved by r²SCAN's step from its k-point to the true top, and the gap of 2.0 eV is HSE06's by our DFT code.", "Where Ag has a partly filled d or f shell, its levels are less sure, since its structures and spins are r²SCAN's, and a hybrid too can misplace such a shell.", "Only the nearest neighbours are listed, so longer bonds may be left out.", "The remaining notes are on the crystal's structure and ground state.", "r²SCAN puts Cu's and Ag's filled d levels too high, so such a compound's gap is typically 0.6 to 1.1 eV too narrow, and can close."], "structure": {"cell": {"a": 11.988, "b": 5.763, "c": 5.877, "beta": 118.54}, "sites": [["Ag", "4c", 0.135, 0, 0.871], ["Ga", "4c", 0.126, 0.4825, 0.3803], ["Se", "2a", 0, 0.7101, 0], ["S", "2b", 0, 0.2732, 0.5], ["S", "4c", 0.249, 0.2322, 0.2919]], "relaxed_in": "r²SCAN", "starting_structure": "a calculated one from the Materials Project"}, "values": {"host_band_gap_eV": 2.03, "stable_charges": [0, -1, -2], "transition_levels": [{"charges": "0/-1", "above_valence_band_eV": 0.44, "below_conduction_band_eV": 1.59}, {"charges": "-1/-2", "above_valence_band_eV": 1.12, "below_conduction_band_eV": 0.91}]}, "ground_state": {"method": "r²SCAN", "program": "our DFT code", "energy_above_hull_meV_per_atom": 3, "magnetic_order": "none"}, "notes_on_the_results": {"notes": ["As the Fermi level rises through the gap, the defect's charge goes from 0 to −1, then −2. (0/−1) lies 0.44 eV above the valence-band top and 1.59 eV below the conduction-band bottom. (−1/−2) lies 1.12 eV above the valence-band top and 0.91 eV below the conduction-band bottom. No positive state was found to be stable in the gap (though the crossing (+1/0) lies only 0.27 eV inside the valence band).", "Counting from the valence-band top, the study from r²SCAN's energies, in the same gap, has (0/−1) at 0.76 eV; (−1/−2) at 1.30 eV. Not all of that study's levels are settled.", "At a charge of −2, it has 3 S at 2.49 Å and 1 Se at 2.63 Å, where Ga had 3 S at 2.29 Å and 1 Se at 2.40 Å. At a charge of −1, with one unpaired electron and 45% of the atoms' spin on one Se and one Ag, it has 3 S at 2.47 Å and 1 Se at 2.59 Å, where Ga had 3 S at 2.29 Å and 1 Se at 2.40 Å. At a charge of 0, it has 3 S at 2.42 to 2.52 Å and 1 Se at 2.62 Å, where Ga had 3 S at 2.29 Å and 1 Se at 2.40 Å."]}, "run_times": {"this_property": ["Our DFT code, r²SCAN single point (8 atoms, 60 k-points): 12 s on 4 vCPUs (AMD EPYC).", "Our DFT code, HSE06 single point with band energies (8 atoms, 100 k-points, bands at 3 k-points): 99 s on 16 vCPUs (AMD EPYC).", "Our DFT code, r²SCAN single point with band energies (8 atoms, 5×5×5 k-mesh, bands at 4 k-points): 16 s on 4 vCPUs (AMD EPYC).", "Our DFT code, r²SCAN DFPT Γ-point phonons, permittivity and Born charges with their ground state (8 atoms, 128 k-points, 726-point k-mesh for the density and further k-points of its own for the field's response): 2.3 min on 16 vCPUs (AMD EPYC).", "pydefect, finite-size charge corrections, 35 runs: 1 to 3 s each on 4 vCPUs, summing to 84 s.", "Its runs, timed or not, include those on the perfect crystal, and the semilocal search for the defect's structures."]}}